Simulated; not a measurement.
{"formula": "Sr2MgIr4Ge3", "space_group": "P-4m2", "property": "plasma frequency and Fermi velocity", "method": {"name": "r²SCAN", "program": "The DFT code and BoltzTraP2 26.3.1", "known_error": "In our tests on 28 metals, its plasma frequencies missed the measured ones by 13% in the median and were mostly too high, most of all in the magnets Fe and FeSn, at 1.7 and 2.6 times the measured."}, "notes": ["BoltzTraP2 interpolated the bands from 126 irreducible k-points. The sums over the Fermi surface are at 300 K, without spin–orbit coupling. The plasma frequency is Drude's, unscreened. All electrons are taken to have one mean free path λ, which isn't calculated. Correlations that make electrons heavier are left out."], "structure": {"cell": {"a": 4.229, "c": 10.598}, "sites": [["Sr", "2g", 0, 0.5, 0.253], ["Mg", "1a", 0, 0, 0], ["Ir", "1c", 0.5, 0.5, 0.5], ["Ir", "1d", 0, 0, 0.5], ["Ir", "2g", 0, 0.5, 0.8609], ["Ge", "1b", 0.5, 0.5, 0], ["Ge", "2g", 0, 0.5, 0.6233]], "relaxed_in": "r²SCAN", "starting_structure": "a calculated one from the Alexandria database"}, "values": {"plasma_frequency_eV": 3.57, "rms_fermi_velocity_1e5_m_per_s": 5.18, "resistivity_times_mean_free_path_1e-16_ohm_m2": 20.3, "lowest_plasma_frequency_eV": 3.4, "highest_plasma_frequency_eV": 3.65, "resistivity_times_mean_free_path_along_best_axis_1e-16_ohm_m2": 19.0, "resistivity_times_mean_free_path_along_worst_axis_1e-16_ohm_m2": 23.6}, "ground_state": {"method": "r²SCAN", "program": "dft", "energy_above_hull_meV_per_atom": 11, "magnetic_order": "none"}, "notes_on_the_results": {"notes": ["The plasma frequency is 3.65 eV in the ab plane and 3.40 along c, with a root mean square of 3.57. On their own k-mesh, these sums have 0.34 states per eV and atom at the Fermi level.", "The resistivity times λ is 19.0 × 10⁻¹⁶ Ω m² in the ab plane and 23.6 along c, with a harmonic mean of 20.3."]}, "run_times": {"this_property": ["r²SCAN single point with band energies (10 atoms, 256 k-points, bands at 50 k-points): 28 s on 4 vCPUs (AMD EPYC).", "r²SCAN single point with band energies, 2 runs (10 atoms, 256 k-points): 15 s (bands at 126 k-points) and 30 s (bands at 320 k-points) on 16 vCPUs (AMD EPYC).", "BoltzTraP2, band interpolation and Boltzmann transport, 2 runs (10 atoms, 8 bands): 3 s (50 irreducible k-points) and 3 s (126 irreducible k-points) on 4 vCPUs (AMD EPYC).", "Together these used 14 vCPU-minutes."]}}